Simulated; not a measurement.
{"formula": "Ba3Sr13", "space_group": "Amm2", "property": "Bader charges", "method": {"name": "r²SCAN, with Bader's analysis of the density", "program": "our DFT code", "known_error": "In our tests on over 100 crystals, our DFT code's and VASP's mean charges of an element differed by 0.01 e in the median, and by about 0.3 e at most, in perchlorates, where our DFT code's match a calculation with all the electrons."}, "notes": ["Sites are numbered by element in the order of the structure's list, and are given only where an element's atoms differ by 0.05 e or more.", "A Bader charge is not an oxidation state: in a salt it's usually smaller, and in an alloy it also counts how the atoms share the space.", "Our own script averages the atoms' charges, and gives any maximum of the density on a bond between two like atoms of a non-metal or metalloid to those atoms.", "Electrons between the atoms, as in an electride, count as an atom's unless the density has a maximum there."], "caution": "The crystal's structure or ground state is in some doubt; see the notes after the results.", "structure": {"cell": {"a": 9.764, "b": 13.691, "c": 13.713}, "sites": [["Ba", "2a", 0, 0, 0], ["Ba", "4c", 0.2517, 0, 0.2527], ["Sr", "2a", 0, 0, 0.5051], ["Sr", "2b", 0.5, 0, 0.5056], ["Sr", "2b", 0.5, 0, 0.9972], ["Sr", "4c", 0.2508, 0, 0.7504], ["Sr", "4d", 0, 0.2464, 0.7516], ["Sr", "4e", 0.5, 0.246, 0.7516], ["Sr", "8f", 0.2517, 0.2484, 0.5016]], "relaxed_in": "r²SCAN", "starting_structure": "a calculated one from the Alexandria database"}, "values": {"mean_charges_e": {"Ba": 0.29, "Sr": -0.07}, "charges_of_unlike_sites_e": {"Sr1": -0.14, "Sr2": -0.12, "Sr3": -0.1, "Sr4": -0.08, "Sr5": -0.1, "Sr6": -0.13, "Sr7": 0.03}, "mean_basin_volumes_Å3": {"Ba": 54.4, "Sr": 58.0}}, "ground_state": {"method": "r²SCAN", "program": "our DFT code", "energy_above_hull_meV_per_atom": 23, "magnetic_order": "none", "kind_of_order_is_decided_in_this_method": false}, "notes_on_the_results": {"notes": ["The remaining notes are on the crystal's structure and ground state.", "A rougher run with a net moment of 2 μB held in the primitive cell lay 22 meV per atom lower, so a state with moments probably lies lower."]}, "run_times": {"this_property": ["Our DFT code, r²SCAN single point with Bader charges (16 atoms, 96 k-points): 32 s on 16 vCPUs (AMD EPYC)."]}}